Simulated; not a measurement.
{"formula": "RbBrCl6", "space_group": "C2/m", "property": "refractive index and optical absorption", "method": {"name": "r²SCAN+rVV10 by independent particles, moved to HSE06's gap, without excitons, local fields, phonons or spin–orbit coupling", "program": "dft", "known_error": "In our tests on 54 crystals with direct gaps over 1.2 eV, it missed the refractive index measured below the gap by 3% on average, while Abbe numbers were about a quarter too high, and absorption near the edge was often only half the measured."}, "notes": ["Local fields, which are strong in a molecule or a molecular ion, would lower the index most along its bonds, and can halve the birefringence.", "The onsets share the error of HSE06's gap. In our tests on 150 semiconductors to which it gave 1 to 4 eV, HSE06 missed the measured gap by 0.3 eV on average, and was up to about 1 eV too narrow in ionic ones.", "Coordinates of k are in the reciprocal axes of the conventional cell.", "The remaining notes are on the crystal's structure and ground state.", "The gap of a halide in r²SCAN+rVV10 is typically 25 to 35% too narrow, by our tests."], "values": {"refractive_index_at_long_wavelengths": 1.94, "electronic_permittivity": 3.75, "refractive_index_at_589_nm": 2.06, "refractive_index_at_589_nm_by_polarisation": {"along b": 1.92, "along c": 1.94, "perpendicular to the bc plane": 2.3}, "birefringence_at_long_wavelengths": 0.325, "birefringence_at_589_nm": 0.381, "abbe_number": 8.7, "onset_of_direct_absorption_at_1_per_μm_eV": 3.18, "onset_above_band_gap_eV": 0.01, "onset_of_direct_absorption_at_10_per_μm_eV": 3.27, "direct_absorption_at_589_nm_per_μm": 0, "efficiency_of_an_ideal_solar_cell_0.5_μm_thick_by_direct_absorption_percent": 2.9}, "structure": {"cell": {"a": 7.978, "b": 11.219, "c": 5.718, "beta": 105.96}, "sites": [["Rb", "2a", 0, 0, 0], ["Br", "2d", 0, 0.5, 0.5], ["Cl", "4i", 0.2189, 0, 0.5764], ["Cl", "8j", 0.1767, 0.3019, 0.8638]], "relaxed_in": "r²SCAN+rVV10", "starting_structure": "a calculated one from the Alexandria database"}, "ground_state": {"method": "r²SCAN+rVV10", "program": "dft", "energy_above_hull_meV_per_atom": 40, "magnetic_order": "none"}, "notes_on_the_results": {"notes": ["Every transition is moved up by 1.05 eV, which makes the least direct gap 3.17 eV, as in HSE06. That is also its band gap.", "The transition across r²SCAN+rVV10's least direct gap, at the zone-boundary point k = (0, 1, 0), is weak: its Kane energy 2|p|²/m is 0.44 eV, as a mean over polarisations. The first transition at that point whose mean Kane energy is 1 eV or more lies 2.16 eV higher.", "Some polarisation reaches 1 per μm at 3.17 eV, and at 3.72 eV all of them do, a spread of 0.54 eV. The first polarisation lies at 43° from c and the last at 31° from a, 86° apart.", "Up to 10 eV, the mean ε₂, smoothed by 0.1 eV, has peaks of 3.8 at 3.5 eV, 6.2 at 4.3 eV, 6.1 at 5.5 eV and 3.8 at 9.5 eV.", "Sunlight (AM1.5G) offers 1.1 mA/cm² above the band gap of 3.17 eV, of which a film 500 nm thick on a mirror, with no reflection at its front, absorbs 1.1. With only the radiative loss of a perfect absorber with that gap, a film's efficiency would be 2.9%."]}, "run_times": {"this_property": ["HSE06 single point with band energies (8 atoms, 45 k-points, bands at 10 k-points): 14 s on 16 vCPUs (Intel Xeon).", "r²SCAN+rVV10 single point with independent-particle optics (8 atoms, 80 k-points, 73 bands, k·p interpolation between the k-points): 27 s on 4 vCPUs (AMD EPYC).", "r²SCAN+rVV10 single point with independent-particle optics (8 atoms, 80 k-points, 1 k-point for the optics, 16 empty bands): 15 s on 4 vCPUs (AMD EPYC).", "Together these used 6.5 vCPU-minutes."]}}